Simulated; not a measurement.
{"formula": "Ba3ThZr2O9", "space_group": "P-3m1", "property": "spin–orbit splittings at the band edges", "method": {"name": "r²SCAN with spin–orbit coupling", "program": "dft", "known_error": "In our tests on 11 semiconductors with no atom heavier than tellurium, r²SCAN's split-off energies were typically 5% under the measured ones (in Carrier and Wei, arXiv:cond-mat/0403409), while its gaps are usually too narrow, and its spin splittings have had only one test against measurement (Sakano et al., arXiv:1205.3005)."}, "notes": ["The bands, and so the gap, were made self-consistent with spin–orbit coupling, with no atom moved.", "The crystal has an inversion, which with time reversal keeps every level twofold, so no band's spins are split.", "The remaining notes are on the crystal's structure and ground state.", "The gap in r²SCAN is typically 20 to 30% too narrow, by our tests.", "With spin–orbit coupling a gap in r²SCAN is usually too narrow, so it needn't be nearer the real one than the gap without."], "caution": "Some of these results are doubtful; see the notes after them.", "structure": {"cell": {"a": 6.094, "c": 7.552}, "sites": [["Ba", "1a", 0, 0, 0], ["Ba", "2d", "1/3", "2/3", 0.3153], ["Th", "1b", 0, 0, 0.5], ["Zr", "2d", "1/3", "2/3", 0.8403], ["O", "3e", 0.5, 0, 0], ["O", "6i", 0.1727, 0.8273, 0.6814]], "relaxed_in": "r²SCAN", "starting_structure": "a calculated one from the Alexandria database"}, "values": {"r²SCAN_gap_without_the_coupling_eV": 4.02, "r²SCAN_gap_with_the_coupling_eV": 3.83, "valence_top_at": "K", "conduction_bottom_at": "Γ", "valence_spin_splitting_meV": 0, "valence_spin_splitting_coefficient_α_eV_Å": 0, "conduction_spin_splitting_meV": 0, "conduction_spin_splitting_coefficient_α_eV_Å": 0}, "ground_state": {"method": "r²SCAN", "program": "dft", "energy_above_hull_meV_per_atom": 48, "magnetic_order": "none"}, "notes_on_the_results": {"notes": ["Without the coupling, the valence edge at K has three levels within 190 meV. With it, the second pair of levels there lies 161 meV lower than the first, and the third 549 meV lower. The closest fit to one threefold level has a split-off energy of 445 meV. That doesn't count as a value, since without the coupling another level lies only 299 meV beyond them, and may be among those pairs.", "Without the coupling, the conduction edge at Γ has three levels within 79 meV. With it, the second pair of levels there lies 41 meV higher than the first, and the third 157 meV higher. The closest fit to one threefold level has a split-off energy of 117 meV, with the reverse of the coupling's sign in p orbitals. That doesn't count as a value, since they may be unrelated f levels of Th."]}, "run_times": {"this_property": ["r²SCAN+SOC single point with band energies (15 atoms, 36 k-points, with a search for the band edges over many further k-points): 18 s on 16 vCPUs (Intel Xeon)."]}}